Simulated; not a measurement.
{"formula": "LaCrGeO5", "space_group": "Pbam", "property": "electronic permittivity and Born charges", "method": {"name": "HSE06 perturbation theory, with the ions held, on the structure from r²SCAN+U (U = 1 eV on Cr), in its magnetic order", "program": "dft", "known_error": "In our tests of HSE06 on 15 magnetic insulators, beside four in which it gave no value or didn't finish, the electronic permittivity was typically 6% from the measured one, and no crystal's mean error was much over 10%, except in two compounds of Eu, whose values were 20 and 51% too high."}, "notes": ["The indices and the reflectance, at normal incidence, hold well below the gap and above the vibrations, and the polarisability is by Clausius and Mossotti's relation. A single permittivity is a mean over directions, and the single index and the reflectance follow from the mean electronic permittivity. The principal indices are listed lowest first, and the birefringence is their spread.", "Tensors have x along a and y in the plane of a and b, and a Born tensor is that of the atom at its site's listed position, with a row for each direction of the field. An element's sites are numbered in the structure's order.", "The structure's stability wasn't tested in HSE06.", "The remaining notes are on the crystal's structure and ground state.", "In our tests on oxides, the gap in r²SCAN with a U missed measured ones by 0.5 eV on average, and was about as often too wide as too narrow.", "r²SCAN+U can choose the wrong magnetic order, or give one to a crystal that really has none."], "caution": "The crystal's structure or ground state is in some doubt; see the notes after the results.", "structure": {"cell": {"a": 7.658, "b": 8.616, "c": 5.8}, "sites": [["La", "4g", 0.1476, 0.3249, 0], ["Cr", "4e", 0, 0, 0.2591], ["Ge", "4h", 0.1132, 0.6412, 0.5], ["O", "4f", 0, 0.5, 0.2949], ["O", "4g", 0.1573, 0.0499, 0], ["O", "4h", 0.168, 0.0729, 0.5], ["O", "8i", 0.0987, 0.7826, 0.2635]], "relaxed_in": "r²SCAN+U (U = 1 eV on Cr)", "starting_structure": "a guess, made by putting other elements into another crystal's structure, and relaxing or resizing it with learned potentials"}, "values": {"electronic_permittivity": 4.1, "refractive_index": 2.03, "principal_refractive_indices": [1.978, 2.044, 2.055], "birefringence": 0.078, "reflectance_below_the_gap": 0.115, "electronic_polarisability_Å3_per_formula_unit": 11.6, "electronic_permittivity_tensor": [[3.91, 0, 0], [0, 4.23, 0], [0, 0, 4.18]], "born_charges_e": [{"site": "La", "mean": 4.16, "tensor": [[4.38, 0.62, 0], [0.25, 4.4, 0], [0, 0, 3.71]]}, {"site": "Cr", "mean": 3.03, "tensor": [[2.56, -0.09, 0], [-0.18, 3.06, 0], [0, 0, 3.47]]}, {"site": "Ge", "mean": 3.96, "tensor": [[3.57, 0, 0], [0.11, 4.27, 0], [0, 0, 4.03]]}, {"site": "O1", "mean": -2.25, "tensor": [[-1.8, -0.2, 0], [-0.15, -2.47, 0], [0, 0, -2.47]]}, {"site": "O2", "mean": -2.3, "tensor": [[-1.99, 0.05, 0], [0.17, -2.59, 0], [0, 0, -2.33]]}, {"site": "O3", "mean": -2.12, "tensor": [[-2.81, -0.73, 0], [-0.67, -1.44, 0], [0, 0, -2.11]]}, {"site": "O4", "mean": -2.24, "tensor": [[-1.95, 0.21, -0.04], [0.23, -2.62, 0.43], [0.06, 0.4, -2.15]]}]}, "ground_state": {"method": "r²SCAN+U", "program": "dft", "energy_above_hull_meV_per_atom": 0, "magnetic_order": "antiferromagnetic"}, "notes_on_the_results": {"notes": ["The remaining notes are on the crystal's structure and ground state.", "In rougher runs, whose k-points may differ, another magnetic order lies only 2.0 meV per Cr above the one that is given, and has a gap in r²SCAN+U that is about 0.4 eV wider."]}, "run_times": {"this_property": ["HSE06 single point (64 atoms, 8 k-points, spin-polarised): 6.0 min on 16 vCPUs (Intel Xeon).", "HSE06 DFPT permittivity and Born charges with their ground state (64 atoms, 8 k-points, further k-points of its own for the field's response, spin-polarised): 19 min on 32 vCPUs (Intel Xeon).", "Together these used 12 vCPU-hours."]}}